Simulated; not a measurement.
{"formula": "ScCu2Zn2", "space_group": "P2_1/m", "property": "Bader charges", "method": {"name": "r²SCAN, with Bader's analysis of the density", "program": "our DFT code", "known_error": "In our tests on over 100 crystals, our DFT code's and VASP's mean charges of an element differed by 0.01 e in the median, and by about 0.3 e at most, in perchlorates, where our DFT code's match a calculation with all the electrons."}, "notes": ["A Bader charge is not an oxidation state: in a salt it's usually smaller, and in an alloy it also counts how the atoms share the space.", "Our own script averages the atoms' charges, and gives any maximum of the density on a bond between two like atoms of a non-metal or metalloid to those atoms.", "Electrons between the atoms, as in an electride, count as an atom's unless the density has a maximum there."], "caution": "The crystal's structure or ground state is in some doubt; see the notes after the results.", "values": {"mean_charges_e": {"Sc": 1.58, "Cu": -0.66, "Zn": -0.13}, "mean_basin_volumes_Å3": {"Sc": 11.6, "Cu": 16.2, "Zn": 16.3}}, "structure": {"cell": {"a": 4.673, "b": 4.258, "c": 7.904, "beta": 103.45}, "sites": [["Sc", "2e", 0.1932, 0.25, 0.2637], ["Cu", "2e", 0.0905, 0.25, 0.9142], ["Cu", "2e", 0.681, 0.25, 0.5279], ["Zn", "2e", 0.2302, 0.25, 0.637], ["Zn", "2e", 0.6189, 0.25, 0.9702]], "relaxed_in": "r²SCAN", "starting_structure": "a calculated one from the Alexandria database"}, "ground_state": {"method": "r²SCAN", "program": "our DFT code", "energy_above_hull_meV_per_atom": 78, "magnetic_order": "none"}, "notes_on_the_results": {"notes": ["The remaining notes are on the crystal's structure and ground state.", "Started from a learned potential's guess instead, DFT relaxes the crystal into another form, with space group P2_1/m and 14.72 Å³ per atom, which is 16 meV per atom lower, and which the energy above the hull doesn't count."]}, "run_times": {"this_property": ["Our DFT code, r²SCAN single point with Bader charges (10 atoms, 600 k-points): 12 s on 16 vCPUs (AMD EPYC)."]}}